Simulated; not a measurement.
{"fragment": "B", "formula": "B", "covered_by": "F*, 16 in the cell, or 14.6 a nm²", "face": "Ir(211)", "about": "Part of a network of reactions for the thermal atomic layer deposition of Ir on itself. The slab was cut from the crystal at rev-vdW-DF2's lattice (a = 3.859 Å), and is 8.5 Å thick, with its lowest 50% of atoms held. It has (111) terraces three atoms wide, between (100) steps. In rev-vdW-DF2's tests of this slab with Cl, CO and an adatom, a finer k-mesh than the energies' moved an energy of adsorption by up to 0.008 eV (0.4%), a wider cell (where the site was the same) by 0.009 eV (0.5%), and more held layers by 0.02 eV (1.2%), where the percentages are of those energies' mean size.", "method": "Plane-wave PAW DFT in our DFT code. rev-vdW-DF2 made the structures and vibrations, from starts that learned potentials proposed, and r²SCAN+rVV10, optB88-vdW and RPBE are single points on those structures. optB88-vdW is close kin to rev-vdW-DF2, so their agreement shows little. RPBE has no dispersion, so it binds large fragments too weakly, to the slab and to each other. A star marks what is adsorbed. Energies are electronic, with no zero-point energy unless they say so. PET-MAD ran with D3 dispersion. The slab is Ir72, with its lowest 36 atoms held, in a cell of 1.09 nm² by 22.5 Å, with a dipole correction. Its k-mesh is 2×2 shifted for structures and 3×3 shifted for energies, which are extrapolated from a Gaussian smearing of 0.2 eV. Each energy had a search for lower electronic states. rev-vdW-DF2's also tested for a magnet, and the other methods have spin only where it found one. In a bond or a structure the slab's atoms are marked (s) and the layer's (l), and z is from the slab's highest atom under the layer alone. Atoms count as bonded within 1.22 times the sum of their covalent radii plus 0.1 Å, and hollows of different stacking aren't told apart. Wavenumbers are with the slab held still, so by the reduced mass the stretch of a bond to one of its atoms is too low, by up to about half where that atom is much the lighter. The layer is held still too, so the stretch of a heavy atom's bond to one of its light atoms can be several times too low. The layer's copies are spectators, and whatever the equation names is added to them. Every structure has that same count, which stay whole on the slab but are arranged anew, and its energy is taken against the layer alone, as its own search arranged it, which needn't be the lowest way. What is added can squeeze the spectators into the rest of a small cell, which can cost more than on a wide face at this coverage. Only a metal atom that is added, bare or in a complex, may bond to spectators, and not if one of its ligands is their like. Any other bond to one counts as another species, and so as another step. Whether such a layer would form, or last at a process's temperature, isn't tested here.", "the_layer_alone_in_rev-vdW-DF2": {"copies_by_their_bonds": {"F to 2 Ir": 10, "F to 1 Ir": 6}}, "known_errors": ["Against 9 binding energies of H, O and small molecules on Ru, Rh and Ir, derived from measurements, the mean absolute error was 0.33 eV (29% of the mean size) in rev-vdW-DF2, 0.49 (43%) in r²SCAN+rVV10, 0.33 (29%) in optB88-vdW and 0.29 (25%) in RPBE. In rev-vdW-DF2, all of them were too strong. RPBE's error is mostly that of NH₃ and two alkanes, which it binds too weakly or not at all. In rev-vdW-DF2, 7 differences between them of over 0.2 eV (0.61 on average) were 25% off, and 100% had the right sign. So rev-vdW-DF2 missed our pass mark (0.2 eV and 25%, with differences under 50% off and 85% right in sign). Trends between faces are barely tested. No measured case had a halogen, a precursor or a large ligand, or was on Mo or a compound.", "No measured case had B, Si, P, a bare cluster or a C–C scission, and the error in an energy of formation grows with each atom.", "That check is of clean faces. Among spectators only two values were checked, water's binding among O on Ru and CO's barrier to burning among O on Rh (with 0.44 of a layer, against the measured 0.5), and the mean absolute error was 0.18 eV (20% of the mean size) in rev-vdW-DF2, 0.33 (37%) in r²SCAN+rVV10, 0.18 (21%) in optB88-vdW and 0.27 (30%) in RPBE. These are too few for a pass.", "A lower arrangement may exist. A fragment that is no step's reactant has seldom had such a start.", "Of 161 random states and tops on covered faces, a search twice as long from another seed found one lower by over 0.1 eV for 29 (18%), by 1.12 eV at most, and only a higher one for 25. It found one for 1 of the 2 that had none.", "In 14 random cases with no spin in the narrower cells, VASP's r²SCAN+rVV10 gave the saddles' heights over their two ends within 0.008 eV of this program's on average (1.0% of their mean size), and 0.04 eV at worst."], "search": "The learned potential PET-MAD relaxed 68 starts, and then 32 changes to the lowest. Some were set aside, as a spectator rose out of contact with the slab (51 starts). Another learned potential relaxed the lowest again. DFT relaxed 3 of the proposed structures. The given state is from one that was taken from the path of a step.", "reaction": "BH3(g) → B* + 1.5 H2(g)", "its_energy_eV": {"covered": {"rev-vdW-DF2": -0.4, "r²SCAN+rVV10": -0.48, "optB88-vdW": -0.18, "RPBE": -0.02, "range": "0.46 eV, 170% of their mean size (0.30 eV without RPBE)", "signs": "too near zero to tell"}, "clean": {"rev-vdW-DF2": -2.22, "r²SCAN+rVV10": -2.48, "optB88-vdW": -1.98, "RPBE": -1.94}}, "rise_from_the_clean_face_eV": {"rev-vdW-DF2": 1.82, "r²SCAN+rVV10": 2.0, "optB88-vdW": 1.8, "RPBE": 1.91, "range": "0.20 eV, 11% of their mean size (0.20 eV without RPBE)", "signs": "agree"}, "in_rev-vdW-DF2": {"bonded": "B to 4 Ir", "bonded_on_the_clean_face": "B to 4 Ir", "bonds_to_the_slab_Å": {"B1–Ir(s)": [2.04, 2.07, 2.08, 2.09]}, "bader_charge_e": 0.41, "work_function_eV": {"the_layer_alone": 8.42, "with_it": 8.49}, "wavenumbers_cm-1": "364 561 622", "to_the_nearest_spectators_Å": ["B1–F(l) 2.92", "B1–F(l) 3.14", "B1–F(l) 3.29"], "structure_Å": "B1 0.00 0.00 -0.21; Ir(s) -0.67 1.36 -1.57; Ir(s) 1.49 -0.43 -1.58; Ir(s) -2.06 -0.35 -0.02; Ir(s) 0.03 -2.06 0.07; F(l) 1.75 -1.94 1.09; F(l) -2.33 -0.50 1.84; F(l) -0.52 -2.53 1.81"}, "doubts": ["Some of these results are doubtful; see the notes after them."], "notes_on_the_results": {"doubts": ["In rev-vdW-DF2 1 of 3 starts of B* didn't stay as they were. The lowest of those bonded to a spectator, or changed or pushed off one, 2.62 eV below the given state, which may be short-lived."]}, "run_times": ["a search for a fragment's layers with the learned potential PET-MAD (98 atoms): 3,313 s on 16 vCPUs (AMD EPYC).", "anneals by molecular dynamics, and relaxations with a learned potential, and not DFT (88 atoms): 56 s on one shared H100.", "relaxations with a learned potential, and not DFT, 2 runs (88 to 89 atoms): 1 s each on one shared H100.", "rev-vdW-DF2 relaxation of a slab in our DFT code, 8 runs (88 to 89 atoms): 73 to 491 s each on 16 vCPUs (AMD EPYC, Intel Xeon).", "rev-vdW-DF2 single point on a slab in our DFT code, with a search for lower electronic states, 6 runs (88 to 89 atoms): 28 to 853 s each on 16 vCPUs (AMD EPYC, Intel Xeon).", "a search for a fragment's poses with the learned potential PET-MAD (73 atoms): 60 s on 16 vCPUs (AMD EPYC).", "a search for a fragment's poses among spectators with the learned potential PET-MAD (89 atoms): 594 s on 16 vCPUs (AMD EPYC).", "r²SCAN+rVV10 single point on a slab in our DFT code, with a search for lower electronic states, 3 runs (88 to 89 atoms): 174 to 272 s each on 16 vCPUs (AMD EPYC).", "optB88-vdW single point on a slab in our DFT code, with a search for lower electronic states, 3 runs (88 to 89 atoms): 50 to 74 s each on 16 vCPUs (AMD EPYC, Intel Xeon).", "RPBE single point on a slab in our DFT code, with a search for lower electronic states, 3 runs (88 to 89 atoms): 41 to 108 s each on 16 vCPUs (AMD EPYC, Intel Xeon).", "rev-vdW-DF2 force constants of an adsorbate by finite differences in our DFT code (89 atoms): 337 s on 16 vCPUs (Intel Xeon)."]}